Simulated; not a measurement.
{"formula": "Sr3FeRhO7", "space_group": "I4mm", "property": "surface energy and work function", "of": {"face": "(0 0 1)", "terminations": ["O, with Sr at 0.20 Å beneath it as cut", "O, with Sr at 0.24 Å beneath it as cut"]}, "method": {"name": "r²SCAN on a slab", "program": "dft", "known_error": "In our r²SCAN tests on four faces of Fe and Ni, work functions were 0.25 to 1.0 eV too low, and Fe's mean surface energy matched measurement; other magnets' are untested."}, "notes": ["The slab was started in the crystal's magnetic order, and no other was tried at the face.", "The surface stress is rough: in our test on one face of a metal, it went from 0.8 to 1.9 N/m with the mesh and the thickness.", "The moments are sizes, for each element's outermost atoms, however deep those lie. Each is within a sphere whose radius is about 0.4 of its atom's shortest bond, so a change in that bond at the face changes the value by that alone.", "The cut breaks 13.3 Sr–O (2.45 to 2.49 Å) bonds per nm², for the two new faces together.", "The slab's two sides differ, so its energy and stress are their means, and any pair of numbers is in the order of the terminations.", "The slab's atoms weren't shaken in DFT, so any distortion that orders the orbitals at the face may have been missed. In our tests with a U on six faces whose ions have a choice of orbitals, shaking lowered two surface energies, by 12 and 23%.", "The slab is bare and stoichiometric. A learned potential (PET-OMat) chose its cut and starting positions, from which r²SCAN relaxed it, with its middle held. A reconstruction may have been missed, and no other thickness was tried.", "The remaining notes are on the crystal's structure and ground state.", "Without a U, r²SCAN can turn an insulating oxide or halide with moments into a metal.", "r²SCAN can give a metal moments that are too large, or that the real one lacks, and can choose the wrong order."], "caution": "Some of these results are doubtful; see the notes after them.", "structure": {"cell": {"a": 3.883, "c": 20.156}, "sites": [["Sr", "2a", 0, 0, 0], ["Sr", "2a", 0, 0, 0.1784], ["Sr", "2a", 0, 0, 0.3665], ["Fe", "2a", 0, 0, 0.5841], ["Rh", "2a", 0, 0, 0.7788], ["O", "2a", 0, 0, 0.4902], ["O", "2a", 0, 0, 0.6772], ["O", "2a", 0, 0, 0.8784], ["O", "4b", 0, 0.5, 0.0847], ["O", "4b", 0, 0.5, 0.2768]], "relaxed_in": "r²SCAN", "starting_structure": "a calculated one, made by putting other elements into a structure from the Materials Project or the Crystallography Open Database and relaxing it with the learned potential PET-OMat", "slab": {"atoms": 24, "thickness_A": 20.2, "surface_cell": {"a": 3.88, "b": 3.88, "gamma": 90.0}}}, "values": {"mean_surface_energy_J_per_m2": 0.67, "work_function_eV": [2.76, 3.02], "mean_tensile_surface_stress_averaged_over_directions_N_per_m": 1.2, "outer_atoms_move_out_from_slab_middle_A": [{"O": -0.02}, {"O": 0.01}], "moment_within_spheres_of_topmost_atoms_μB": [{"Fe": 3.05, "Rh": 0.57}, {"Fe": 3.07, "Rh": 0.58}], "their_moment_within_spheres_in_the_crystal_μB": [{"Fe": 3.09, "Rh": 0.59}, {"Fe": 3.09, "Rh": 0.59}]}, "ground_state": {"method": "r²SCAN", "program": "dft", "energy_above_hull_meV_per_atom": 17, "magnetic_order": "ferromagnetic", "kind_of_order_is_decided_in_this_method": false}, "notes_on_the_results": {"notes": ["In r²SCAN+U (U = 2.5 eV on Fe) the crystal is a metal. Here it's relaxed and cut without the U, which our slabs keep only for closed shells, or for magnets with a clear gap. The slab's d or f electrons may still have settled in other orbitals than the crystal's, which isn't checked directly.", "The remaining notes are on the crystal's structure and ground state.", "The magnetic order is undecided, since the lowest states are too close to rank with confidence.", "The ground state leaves out spin–orbit coupling, which is strong on Rh, and can change or remove the moments, and with them the order and any gap."]}, "run_times": {"this_property": ["The learned potential PET-OMat, first guess at the structure, which DFT may not use (12 atoms): 9 s on 4 vCPUs (AMD EPYC).", "The learned potential PET-OMat, screening and relaxations of candidate slabs, 4 runs: from 2.1 min (at most 96 atoms, 1 face) to 5.9 min (at most 96 atoms, 12 faces) on 16 vCPUs (Intel Xeon), summing to 13 min.", "r²SCAN relaxation in a fixed cell, 5 runs (spin-polarised, cell with vacuum): from 93 s (24 atoms, 100 k-points, 6 steps) to 15 min (48 atoms, 40 k-points, 9 steps) on 16 vCPUs, summing to 49 min.", "r²SCAN single point, 9 runs (spin-polarised): from 45 s (12 atoms, 1,372 k-points) to 10 min (72 atoms, 42 k-points, cell with vacuum) on 16 vCPUs, summing to 50 min.", "Together these used 30 vCPU-hours.", "These runs were for 5 cuts of its faces together."]}}